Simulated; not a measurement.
{"formula": "RbMoO2(AsO4)", "space_group": "Fddd", "property": "relaxed structure and formation energy", "method": {"name": "r²SCAN", "program": "dft", "known_error": "On oxides and halides in our tests, it missed measured formation enthalpies by 0.07 eV per atom and volumes by 1% on average. Its competing phases and elements may have used any of our builds. Put on one zero, their energies agreed within 0.13 meV per atom in nine of ten, but about one magnetic run in fifty ended in another state."}, "notes": ["A learned potential took the relaxation's first steps, and DFT finished it. No distortion of lower symmetry was looked for, except any that an order of spins or orbitals brings, so the crystal may be unstable against one.", "The hull is built from a list of measured and predicted phases of these elements, in the same method. Most of those were relaxed by a learned potential and then loosely by DFT, which in a few left the potential's cell as it was.", "In our tests the cohesive energies of 22 transition metals missed by 0.4 eV per atom on average, and a compound carries its elements' errors in proportion.", "A label such as O1 counts that element's sites, in the structure's order.", "The formation energy is relative to bcc Rb, bcc Mo, black As (not its usual form) and O₂ molecules.", "Our list of phases has no other structure of this formula, so none was compared.", "In a wide-gap oxide of Ti, V, Nb, Ta, Mo or W, the gap in r²SCAN is typically 0 to 15% below the measured edge of absorption, by our tests."], "structure": {"origin_choice": 2, "cell": {"a": 11.111, "b": 12.814, "c": 16.32}, "sites": [["Rb", "16e", 0.3247, 0.125, 0.125], ["Mo", "16f", 0.125, 0.4032, 0.125], ["As", "16g", 0.125, 0.125, 0.4959], ["O", "32h", 0.029, 0.0623, 0.43], ["O", "32h", 0.0525, 0.0345, 0.7005], ["O", "32h", 0.073, 0.3186, 0.1972]], "relaxed_in": "r²SCAN", "before_relaxation": {"source": "a measured one from the Crystallography Open Database", "space_group": "Fddd", "origin_choice": 2, "cell": {"a": 11.122, "b": 12.694, "c": 16.353}, "sites": [["Rb", "16e", 0.3266, 0.125, 0.125], ["Mo", "16f", 0.125, 0.4035, 0.125], ["As", "16g", 0.125, 0.125, 0.4953], ["O", "32h", 0.0294, 0.062, 0.4303], ["O", "32h", 0.0533, 0.0348, 0.7007], ["O", "32h", 0.0735, 0.3175, 0.1958]]}}, "values": {"formation_energy_eV_per_atom": -1.879, "energy_above_hull_meV_per_atom": 0, "cohesive_energy_eV_per_atom": 4.8, "band_gap_eV": 3.0, "gap_is_direct": true, "least_direct_gap_eV": 3.0, "density_g_per_cm3": 4.03, "volume_Å3_per_atom": 16.14, "magnetic_order": "none", "dimensions_of_bonding": 3, "is_polar": false, "nearest_neighbours_Å": {"As–O": 1.66, "Mo–O": 1.7, "Rb–O": 2.99}, "neighbours": {"Rb": "10 O at 2.99 to 3.51 Å [4 more O at 3.92 to 3.99 Å]", "Mo": "6 O (2 at 1.70, 2 at 1.98 and 2 at 2.23 Å, the nearest two 101° apart) [MoO₆ octahedron, uneven bonds, angles 77 to 101°]", "As": "4 O (2 at 1.66 and 2 at 1.72 Å) [AsO₄ tetrahedron, angles 102 to 116°]", "O1": "1 As at 1.72 Å, 1 Mo at 1.98 Å (As–O–Mo 136°) and 1 Rb at 3.03 Å", "O2": "1 As at 1.66 Å, 1 Mo at 2.23 Å (As–O–Mo 130°) and 2 Rb at 3.05 and 3.51 Å", "O3": "1 Mo at 1.70 Å and 2 Rb at 2.99 and 3.20 Å"}, "shortest_distances_of_other_pairs_Å": {"Rb–As": 3.8}, "lowest_mixture_of_other_formulas": [{"formula": "Rb4Mo5As2O22", "space_group": "C222_1", "share_of_atoms": 0.733, "formation_energy_eV_per_atom": -2.037, "structure_is_by_analogy": true}, {"formula": "RbAs3O8", "space_group": "C2/c", "share_of_atoms": 0.267, "formation_energy_eV_per_atom": -1.436, "structure_is_by_analogy": true}], "energy_above_that_mixture_meV_per_atom": -2}, "measured": ["Measured at an unlisted temperature: a = 11.122 Å, b = 12.694 Å and c = 16.353 Å (Zid and Jouini, Acta Crystallographica C, 1999; COD 2008571). The relaxed volume is 0.6% larger. In the measured cell, the relaxed fractional coordinates put every atom within 0.03 Å of its measured place."], "notes_on_the_results": {"notes": ["Through its 6 O, Mo shares corners with 4 As. Through its 4 O, As shares corners with 4 Mo. That count leaves out Rb.", "The relaxed crystal is itself among the listed phases, one from the Materials Project, and the Materials Project or the COD lists a sample in its space group.", "No moments survive from a start with parallel spins.", "The band gap is direct, at Γ."]}, "run_times": {"relaxation_and_ground_state": ["The learned potential PET-MAD, first guess at the structure, which DFT may not use (36 atoms): 15 s on 4 vCPUs (AMD EPYC).", "r²SCAN single point (36 atoms, 16 k-points, spin-polarised): 40 s on 4 vCPUs (AMD EPYC).", "r²SCAN single point (36 atoms, 75 k-points): 13 s on 16 vCPUs (AMD EPYC).", "r²SCAN relaxation (36 atoms, 16 k-points, 5 steps): 9 s on 16 vCPUs (AMD EPYC).", "r²SCAN single point with band energies (36 atoms, 16 k-points, bands at 32 k-points): 15 s on 16 vCPUs (AMD EPYC).", "r²SCAN single point with band energies (36 atoms, 16 k-points, bands at 4 k-points): 23 s on 4 vCPUs (AMD EPYC).", "Together these used 15 vCPU-minutes."]}}